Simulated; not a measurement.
{"formula": "RbCuGaF6", "space_group": "C2", "property": "refractive index and optical absorption", "method": {"name": "r²SCAN by independent particles, moved to HSE06's gap, without excitons, local fields, phonons or spin–orbit coupling", "program": "dft", "known_error": "We have no test on magnets, and in our tests on 54 other crystals with direct gaps over 1.2 eV, it missed the refractive index measured below the gap by 3% on average."}, "notes": ["The onsets share the error of HSE06's gap. In our tests on 44 magnetic insulators of 3d metals, HSE06 missed the measured gap, mostly an edge of absorption, by 0.7 eV on average, and was usually too wide.", "Coordinates of k are in the reciprocal axes of the conventional cell.", "The remaining notes are on the crystal's structure and ground state.", "r²SCAN can choose the wrong magnetic order, or give one to a crystal that really has none."], "caution": "Some of these results are doubtful; see the notes after them.", "values": {"refractive_index_at_long_wavelengths": 1.38, "electronic_permittivity": 1.92, "refractive_index_at_589_nm": 1.39, "refractive_index_at_589_nm_by_polarisation": {"at 37° from c": 1.37, "at 39° from a": 1.39, "along b": 1.41}, "birefringence_at_long_wavelengths": 0.035, "birefringence_at_589_nm": 0.037, "abbe_number": 96, "onset_of_direct_absorption_at_1_per_μm_eV": 4.77, "onset_above_band_gap_eV": 0.04, "onset_of_direct_absorption_at_10_per_μm_eV": 7.54, "direct_absorption_at_589_nm_per_μm": 0, "efficiency_of_an_ideal_solar_cell_0.5_μm_thick_by_direct_absorption_percent": 0.0}, "structure": {"cell": {"a": 5.408, "b": 8.853, "c": 6.088, "beta": 92.11}, "sites": [["Rb", "2a", 0, 0, 0], ["Cu", "2b", 0, 0.6798, 0.5], ["Ga", "2b", 0, 0.3426, 0.5], ["F", "4c", 0.118, 0.5117, 0.6753], ["F", "4c", 0.1572, 0.2114, 0.6961], ["F", "4c", 0.1973, 0.83, 0.658]], "relaxed_in": "r²SCAN", "starting_structure": "a calculated one from the Alexandria database"}, "ground_state": {"method": "r²SCAN", "program": "dft", "energy_above_hull_meV_per_atom": 33, "magnetic_order": "ferromagnetic", "kind_of_order_is_decided_in_this_method": false}, "notes_on_the_results": {"notes": ["Every transition is moved up by 3.42 eV, which makes the least direct gap 4.77 eV, as in HSE06. The band gap in HSE06 is 4.72 eV, and without phonons nothing is absorbed between the two.", "The transition across r²SCAN's least direct gap, at the zone-boundary point k = (0, 1, 0.5), is forbidden or nearly so: its Kane energy 2|p|²/m is under 0.01 eV. No transition at that point up to 3.0 eV higher has a mean Kane energy of 1 eV.", "Some polarisation reaches 1 per μm at 4.77 eV, but from 4.93 to 5.80 eV none does, and only at 8.45 eV do they all. The first polarisation lies at 4° from a and the last at 35° from c, 49° apart. In between, the strongest absorption falls back to 0.00 per μm, at 5.06 eV.", "Up to 12 eV, the mean ε₂, smoothed by 0.1 eV, has peaks of 0.34 at 7.6 eV, 0.57 at 8.5 eV, 0.77 at 9.4 eV and 0.30 at 10.2 eV.", "The shift exceeds the gap that it corrects, so the strength of the absorption near the edge is uncertain. Where that absorption is strong, the index is uncertain too, even at long wavelengths. In a magnet one shift for all transitions is crude, and those within an ion's own shell, which colour many such crystals, are missing.", "A weaker band lies below the main absorption, and the onset at 1 per μm may be either's.", "The remaining notes are on the crystal's structure and ground state.", "The crystal lies 33 meV per atom above another structure of this formula, one built by analogy with a form of RbCuAlF₆, in space group Pnma.", "The magnetic order is undecided, since the lowest states are too close to rank with confidence.", "Without a U, the gap in r²SCAN of a compound with moments on an open d shell can be several times too narrow."]}, "run_times": {"this_property": ["HSE06 single point with band energies (9 atoms, 48 k-points, bands at 3 k-points, spin-polarised): 37 s on 16 vCPUs (Intel Xeon).", "r²SCAN single point with independent-particle optics (9 atoms, 294 k-points, 73 bands, k·p interpolation between the k-points, spin-polarised): 37 s on 16 vCPUs (AMD EPYC).", "r²SCAN single point with independent-particle optics (9 atoms, 294 k-points, 1 k-point for the optics, 13 empty bands, spin-polarised): 45 s on 16 vCPUs (Intel Xeon).", "Together these used 32 vCPU-minutes."]}}